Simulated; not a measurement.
{"formula": "Si3N4", "space_group": "P31c", "property": "point defect", "of": {"defect": "Ge on Si's site", "site": ["Si", "6c", 0.082, 0.5125, 0]}, "method": {"name": "DD-RSH-CAM supercell at one k-point, with the atoms relaxed from where r²SCAN left them after a search in PBEsol, and corrected for its size, with r²SCAN's changes of energy in a larger supercell of 168 atoms", "program": "VASP 6.6.1, with our DFT code for the band gap and the permittivities, and pydefect 0.10.1 for the correction", "known_error": "This sort of defect wasn't checked systematically, but donors' levels deeper than 0.1 eV were 0.4 eV from measured ones on average, and anion vacancies' 0.2 eV; those tests had no larger supercell and no relaxation in the hybrid. This method failed a later check on impurities of many sorts, though it would have passed without the cases in Ge. It missed 6 of 24 measured levels, and we allowed at most a fifth. With each missed one put at a band edge, it was off by 19% of the gap on average, and a guess of mid-gap by 28%. That leaves out 82 more, which it hadn't settled or hadn't been run for. Of the 17 in hosts other than Ge it missed 3, and was off by 14%, against that guess's 25%."}, "notes": ["An electron that might trap itself beside it wasn't sought. Only the nearest neighbours are listed, so longer bonds may be left out. An element's sites are numbered in the order in which the structure lists them.", "The remaining notes are on the crystal's structure and ground state.", "The gap in r²SCAN is typically 20 to 30% too narrow, by our tests."], "caution": "Some of these results are doubtful; see the notes after them.", "values": {"host_band_gap_eV": 7.29, "stable_charges": null, "transition_levels": [{"charges": "+1/0", "above_valence_band_eV": null, "below_conduction_band_eV": null}, {"charges": "0/-2", "above_valence_band_eV": 5.88, "below_conduction_band_eV": 1.42}]}, "structure": {"cell": {"a": 7.752, "c": 5.62}, "sites": [["Si", "6c", 0.082, 0.5125, 0], ["Si", "6c", 0.0863, 0.8329, 0.2921], ["N", "2a", 0, 0, 0.2927], ["N", "2b", "1/3", "2/3", 0.9444], ["N", "6c", 0.0034, 0.6852, 0.0386], ["N", "6c", 0.0455, 0.3902, 0.2727]], "relaxed_in": "r²SCAN", "starting_structure": "a calculated one from the Materials Project"}, "ground_state": {"method": "r²SCAN", "program": "our DFT code", "energy_above_hull_meV_per_atom": 0, "magnetic_order": "none"}, "notes_on_the_results": {"notes": ["Charges from +2 to −2 were calculated, in a supercell of 84 atoms whose images lie 9.6 Å apart. There, at one mean-value k-point, away from Γ, VASP relaxed 75 defect structures with PBEsol, and then, with r²SCAN, the best at each charge that the defect held. A relaxation stops, often at its first step in the second functional, once it is predicted to gain under 4 meV more in the first or 8 meV in the second, and that gain is counted. One that runs out of steps may have up to 50 meV left. The size correction (after Kumagai and Oba) uses a static permittivity of 7.6 to 7.8 by axis. Each of two sites of Si had its own search through the charges. The numbers here are for the site Si1, on which the defect costs least in r²SCAN, to within 0.1 eV, in mid-gap.", "VASP then relaxed the perfect cell and five of the defect's structures in DD-RSH-CAM, on the same lattice. The perfect cell's atoms moved by up to 0.02 Å, which gained 0.03 eV, and the defect's structures were given the same moves beforehand. The valence-band top is the perfect cell's highest level, moved by r²SCAN's step from its k-point to the true top. The gap of 7.29 eV is DD-RSH-CAM's by our DFT code on r²SCAN's structure, plus the 0.02 eV by which relaxing widened it at the cell's k-point. DD-RSH-CAM's share of exact exchange falls from 100% at short range to 25% at long range, which is the inverse of the crystal's electronic permittivity, and is half way between at 0.3 Å.", "The study in r²SCAN has these doubts. A hole traps itself beside it by 0.03 eV, and in the perfect crystal by perhaps 0.29 eV, so the defect hardly binds it, and the energy and levels at a charge of +1 aren't counted. The hybrid started only from its structures, so a level beside a charge of +1 isn't settled here either.", "With r²SCAN, VASP also relaxed the states that are stable or nearly so in a larger supercell, of 168 atoms whose images lie 13.4 Å apart, and corrected them likewise. That changed their energies by +0.01 eV at +1, 0.00 eV at 0, −0.01 eV at −1 and −0.09 eV at −2. DD-RSH-CAM wasn't run in that cell, and its energies at those charges are given the same changes.", "As the Fermi level rises through the gap, the defect's charge seems to go from +1 to 0, then −2. (+1/0) isn't settled, and came out 0.36 eV above the valence-band top and 6.94 eV below the conduction-band bottom. (0/−2) lies 5.88 eV above the valence-band top and 1.42 eV below the conduction-band bottom. It takes more than one electron at once (negative U), and there the charge −1 lies 0.75 eV higher.", "Counting from the valence-band top, the study from r²SCAN's energies, in HSE06's gap of 6.1 eV, has (+1/0) at 0.03 eV; (0/−2) at 4.95 eV. That puts (+1/0) 6.11 eV and (0/−2) 1.18 eV below HSE06's conduction-band bottom. That study's energy at a charge of +1 isn't plain r²SCAN's, whose self-interaction tends to spread a carrier. The trapped hole's energy is taken from its orbital, as calculated in the same structure without that carrier. Not all of that study's levels are settled.", "At a charge of 0, it has 4 N at 1.82 Å, where Si had 4 N at 1.74 Å. At a charge of +1, with one unpaired electron and 72% of the atoms' spin on one N, it has 4 N at 1.79 to 1.91 Å, where Si had 4 N at 1.74 Å. At a charge of −2, it has 3 N at 1.97 to 2.02 Å, where Si had 4 N at 1.74 Å (of which 1 N is now 3.44 Å away), and lies 1.6 Å off the site.", "The defect's own relaxation in DD-RSH-CAM gained 0.03 eV at +2, 0.04 eV at +1, 0.01 eV at 0, 0.01 eV at −1 and 0.02 eV at −2.", "The following capture's numbers are only for information, and aren't settled, since its level isn't. At a charge of +1 the defect can capture an electron from the conduction-band bottom, which frees 6.94 eV. The atoms then move, by 1.4 amu^½ Å in mass-weighted distance, and give 1.03 eV to phonons, so the emission peaks at 5.91 eV. Of that relaxation, 0.24 eV is the correction for the cell's size, mostly for the ions' polarisation beyond it. The motion and its forces are only those within the cell. By the forces that set off that motion, the phonons' mean energy is 84 meV, and so the Huang–Rhys factor is 12. That makes the band 0.69 eV wide at half its height in the cold, and 0.72 eV at 300 K. The two states' parabolas cross 8.4 eV up, which is the classical barrier to capture without light. Any error in DD-RSH-CAM's gap passes into these energies.", "The levels on the other site are only for information, and are from r²SCAN's energies in the first supercell, counted from HSE06's valence-band top. On Si2 it costs 0.11 eV more in mid-gap, and has (0/−2) at 5.37 eV; (−2/−4) at 5.50 eV.", "Another form of this crystal is 3 meV per atom lower, so this one may be unstable to a distortion that this supercell can't hold.", "The functionals r²SCAN and HSE06 agree that this defect can turn negative (an acceptor level), and that it is stable at a charge of 0 and −2. A level counts here however deep it is, and needn't dope the crystal. Further charges may be stable in HSE06. The defect has no settled list of charges in DD-RSH-CAM. The one level that can be compared is (0/−2): r²SCAN, HSE06 and DD-RSH-CAM put it 81%, 81% and 81% of the way up their gaps, and differ by under 1% of the gap. Levels that aren't settled in DD-RSH-CAM are left out of this comparison, and the functionals may differ more on those. These results aren't independent: each hybrid starts from r²SCAN's structures and spins and tries no other charge, and r²SCAN takes HSE06's band edges.", "Across a series of dopants on Si's site in this crystal, r²SCAN, HSE06 and DD-RSH-CAM mostly agree on the trend of the levels that all three give as values. Among 11 dopants, 38 pairs of those levels have the same charges and lie at least 5% of the gap apart in some functional, and all three put 37 of these pairs in the same order. That leaves out any level that one of them doesn't settle, on which they may agree less. On whether a dopant can turn positive, negative, both or neither anywhere in the gap, they agree for 6 of the 7 whose stable charges all three give."]}, "run_times": {"this_property": ["Our DFT code, r²SCAN DFPT permittivity and Born charges with their ground state (28 atoms, 36 k-points, further k-points of its own for the field's response): 18 s on 16 vCPUs (AMD EPYC).", "Our DFT code, RPA@r²SCAN dielectric matrix at one q-point with its ground state (28 atoms, 2 k-points, 1,220 empty bands, 150 eV screening cutoff): 26 s on 16 vCPUs (AMD EPYC).", "Our DFT code, DD-RSH-CAM single point (28 atoms, 24 k-points): 44 s on 16 vCPUs (AMD EPYC).", "Our DFT code, DD-RSH-CAM's screened stand-in single point with band energies (28 atoms, 24 k-points, bands at 1 k-point): 56 s on 16 vCPUs (AMD EPYC).", "Our DFT code, r²SCAN single point (28 atoms, 36 k-points): 8 s on 4 vCPUs (AMD EPYC).", "Our DFT code, HSE06 single point with band energies (28 atoms, 24 k-points, bands at 1 k-point): 51 s on 16 vCPUs (AMD EPYC).", "Our DFT code, r²SCAN single point with band energies (28 atoms, 80 k-points, bands at 4 k-points): 10 s on 4 vCPUs (AMD EPYC).", "Our DFT code, r²SCAN DFPT Γ-point phonons, permittivity and Born charges with their ground state (28 atoms, 36 k-points, further k-points of its own for the field's response): 52 s on 16 vCPUs (AMD EPYC).", "pydefect, finite-size charge corrections, 87 runs: 2 to 6 s each on 4 vCPUs (AMD EPYC), summing to 3.6 min.", "Its runs, timed or not, include those on the perfect crystal, and the semilocal search for the defect's structures."]}}